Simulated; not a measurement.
{"what": "Decomposition of CH3CCH in the gas", "formula": "C3H4", "about": "The first step by which one uncharged molecule falls into two, in the gas, which competes with atomic layer deposition. Routes of several steps, chains of radicals, reactions between molecules and those on surfaces weren't searched, and any of them can be far faster. The molecule is a precursor, a co-reactant or a possible by-product of a cycle that deposits a conductor, and may never have been made. Formulas show which atoms are joined, and no multiple bonds.", "method": {"program": "The DFT code, in Gaussian basis sets, with all electrons and scalar relativity (X2C), but for the values that are marked as in plane waves.", "search": "The learned potential OrbMol-v2 searched each species' shapes, conformers and spins. It also ranked the breaking of every bond outside a ring, and the usual eliminations, in which an atom or group moves through a ring of up to six to another that then leaves. It sought the saddles of up to six with low products. DFT followed the loss of each ligand from a metal, and what the potential found likeliest of the rest. Retro-ene steps, those that break two bonds of a ring, and most within one alkyl group weren't searched.", "structures": "The lowest few forms of each low spin, and the saddles, were relaxed in PBE0-D3(BJ), which also gave the harmonic vibrations. That used x2c-TZVPPall on C and H, and the energies' basis on other atoms.", "energies": "Single points on those structures, each with a search for lower electronic states, in x2c-TZVPPall (quadruple zeta from K on) with added diffuse functions, and with no counterpoise correction. Open shells are unrestricted, and so is a singlet where that lowers it. Each species has the spin that is lowest in ωB97M-V, which is the main method, and a saddle has the molecule's. ωB97M(2) is a double hybrid, which can fail badly for a partly filled d shell.", "CCSD(T)": "On restricted Hartree–Fock orbitals, in x2c-TZVPPall, plus MP2's change on going to x2c-QZVPPall with added diffuse functions. Hf to Hg instead have cc-pwCVTZ-PP and cc-pwCVQZ-PP, with core potentials. The valence is correlated, with any shells just under it. It isn't extrapolated to a complete basis.", "plane_waves": "Four functionals that are used on metals' surfaces are shown for comparison, and enter no rate. They are PAW single points on the same structures and spins, with 10 Å or more between periodic images, and cutoffs centred on 510 or 570 eV. RPBE has no dispersion, and optB88-vdW is close kin to rev-vdW-DF2, so their agreement shows little.", "thermal_terms": "An ideal gas of rigid rotors with unscaled harmonic vibrations, in one conformer. The entropy of modes under about 100 cm⁻¹ is damped by Grimme's formula. All the methods share these terms, and the spin–orbit shift.", "charges_and_bond_orders": "Intrinsic charges come from the DFT code's own form of intrinsic atomic orbitals, and bond orders are Wiberg–Mayer indices in similar orbitals.", "rates": "A channel with a saddle has transition-state theory's rate, with no tunnelling. One without is a rough ceiling, as no path was calculated: the equilibrium constant, times the rate at which its products would rejoin at every collision of hard spheres 5 Å across. That ceiling and kT/h cap every channel. A barrier to rejoining, a change of spin or the need to line up can make the real rate lower by powers of ten. Each is then slowed to 100 Pa of N2 by Lindemann and Hinshelwood's formula, with strong collisions and harmonic states. They're forward rates alone, and an error of 10 kJ/mol changes one 8-fold at 300 °C. The shared entropies' error can be tenfold too, and isn't in the spread."}, "check_against_measurements": "On 36 measured main-group bond enthalpies (nearly all to H, halogens or alkyls, and none of them to Ga or In), ωB97M-V is off by a mean of 10 kJ/mol (3.1%), and passes the marks that were set beforehand. Against 5 measured rates of silanes' and aluminium alkyls' eliminations at high pressure, the rates were off by a mean factor of 18.1 in ωB97M-V, 19.8 in PBE0-D3(BJ) and 86.0 in r²SCAN-D4. As free-energy barriers, in ωB97M-V, 8 differences between them of over 0.2 eV (0.68 on average) were 29% off, and 100% had the right sign. So ωB97M-V missed our pass mark (tenfold, with differences under 50% off and 85% right in sign). No transition metal's rate was checked, nor the slowing at low pressure.", "searched": {"starts_of_the_molecule": 32, "channels_ranked_by_the_learned_potential": 4, "saddles_sought": 0, "saddles_that_it_found": 0}, "doubts": ["A molecule with a ring or a multiple bond often falls apart fastest by a shift of hydrogen, a retro-ene step or its ring's opening, which the total lacks."], "channels": [{"reaction": "CH3CCH → CH2CCH + H", "how": "a covalent bond breaks", "products_less_the_molecule": {"enthalpy_at_298_K_kJ_per_mol": {"ωB97M-V": 380.1, "PBE0-D3(BJ)": 362.0, "r²SCAN-D4": 351.0, "ωB97M(2)": 385.9, "CCSD(T)": 382.7}, "agreement": "They agree on its sign, and span 35 kJ/mol, or 9% of ωB97M-V's.", "the_same_in_plane_waves": {"rev-vdW-DF2": 367.6, "r²SCAN+rVV10": 351.2, "optB88-vdW": 363.4, "RPBE": 347.2}, "PBE0-D3(BJ)_entropy_at_298_K_and_1_bar_J_per_mol_K": 122}, "ceiling_on_the_forward_rate_at_300_°C": {"log10_per_s_in_100_Pa_of_N2": {"ωB97M-V": -18.1, "PBE0-D3(BJ)": -16.6, "r²SCAN-D4": -15.7, "ωB97M(2)": -18.6, "CCSD(T)": -18.3}, "in_ωB97M-V": {"at_high_pressure": {"log10_per_s": -17.5, "Arrhenius_energy_kJ_per_mol": 383, "log10_of_the_prefactor_per_s": 17.4}, "log10_of_the_share_of_10_Pa_of_this_reactant_that_this_step_alone_would_split_at_equilibrium": -12.0}}}], "these_channels_together": {"conditions": "10 Pa of the vapour in 100 Pa of N2. In ωB97M-V at 300 °C the fastest is CH3CCH → CH2CCH + H, which has only a ceiling. It's for single molecules, with no oligomer counted.", "fastest_of_them_at_300_°C": "the same in every method", "log10_of_the_ceiling_on_the_forward_rate_per_s": {"100 °C": {"ωB97M-V": -36.4, "PBE0-D3(BJ)": -33.9, "r²SCAN-D4": -32.4, "ωB97M(2)": -37.2, "CCSD(T)": -36.7}, "200 °C": {"ωB97M-V": -25.3, "PBE0-D3(BJ)": -23.4, "r²SCAN-D4": -22.3, "ωB97M(2)": -25.9, "CCSD(T)": -25.5}, "300 °C": {"ωB97M-V": -18.1, "PBE0-D3(BJ)": -16.6, "r²SCAN-D4": -15.7, "ωB97M(2)": -18.6, "CCSD(T)": -18.3}, "400 °C": {"ωB97M-V": -13.2, "PBE0-D3(BJ)": -11.9, "r²SCAN-D4": -11.2, "ωB97M(2)": -13.6, "CCSD(T)": -13.3}}, "spread_across_methods_in_powers_of_ten": {"100 °C": 4.7, "200 °C": 3.6, "300 °C": 2.8, "400 °C": 2.3}, "°C_at_which_the_ceiling_on_the_forward_rate_reaches_0.01_per_s": {"ωB97M-V": "over 800", "PBE0-D3(BJ)": "over 800", "r²SCAN-D4": 800, "ωB97M(2)": "over 800", "CCSD(T)": "over 800"}, "°C_at_which_CH3CCH → CH2CCH + H_alone_would_split_1%_of_10_Pa_of_its_reactant_at_equilibrium": {"ωB97M-V": "over 800", "PBE0-D3(BJ)": "over 800", "r²SCAN-D4": "over 800", "ωB97M(2)": "over 800", "CCSD(T)": "over 800"}}, "species": [{"species": "CH3CCH", "spin_in_ωB97M-V": "singlet", "in_PBE0-D3(BJ)": {"bond_lengths_Å": {"C–H": [1.06, 1.09], "C–C": [1.2, 1.45]}, "dipole_moment_D": 0.85, "highest_filled_level_eV": -7.73, "orbital_gap_eV": 7.61, "zero_point_energy_kJ_per_mol": 146.5, "entropy_at_298_K_J_per_mol_K": 247, "atoms_Å": "C 0.000 0.000 0.000; H -0.689 0.793 0.166; C 0.777 -0.894 -0.187; C 1.716 -1.974 -0.413; H 1.793 -2.207 -1.477; H 1.401 -2.880 0.109; H 2.712 -1.706 -0.054"}}, {"species": "CH2CCH", "spin_in_ωB97M-V": "doublet", "in_PBE0-D3(BJ)": {"bond_lengths_Å": {"C–H": [1.06, 1.08], "C–C": [1.22, 1.36]}, "atoms_Å": "C 0.000 0.000 0.000; H -0.911 0.414 0.360; C 1.045 -0.475 -0.413; C 2.213 -1.006 -0.875; H 3.077 -1.087 -0.229; H 2.295 -1.357 -1.895"}}, {"species": "H", "spin_in_ωB97M-V": "doublet"}], "relaxed_again_in_plane_waves": {"method": "From the same search, relaxed in rev-vdW-DF2 with the spin held, and with vibrations by finite differences. Its entropy is harmonic, at 1 bar, with softer modes raised to 50 cm⁻¹.", "species": [{"species": "CH3CCH", "in_rev-vdW-DF2": {"spin": "singlet", "entropy_at_298_K_J_per_mol_K": 249, "wavenumbers_cm⁻¹_(imaginary_as_negative)": "327 327 616 617 933 1017 1018 1366 1427 1427 2159 2943 3002 3002 3388"}}]}, "run_times": ["search over shapes, conformers and spins, with the learned potential OrbMol-v2, 2 runs (6 to 7 atoms): 12 to 16 s each on 4 vCPUs (AMD EPYC).", "rev-vdW-DF2 relaxations and vibrations in plane waves, in the DFT code (7 atoms): 309 s on 8 vCPUs (AMD EPYC).", "single points in four functionals in plane waves, in the DFT code, 4 runs (1 to 7 atoms): 71 to 122 s each on 8 vCPUs (AMD EPYC).", "PBE0-D3(BJ) relaxations and vibrations, in the DFT code, 3 runs (1 to 7 atoms): 3 to 40 s each on 4 vCPUs (AMD EPYC).", "single points in four functionals, with PBE0's charges and bond orders, in the DFT code, 3 runs (1 to 7 atoms): 4 to 23 s each on 4 vCPUs (AMD EPYC).", "survey of the ways to fall apart, with the learned potential OrbMol-v2 (7 atoms): 13 s on 4 vCPUs (AMD EPYC).", "CCSD(T) in a triple-zeta basis, and MP2 in a quadruple-zeta one, in the DFT code, 3 runs (1 to 7 atoms): 2 to 18 s each on 4 vCPUs (AMD EPYC)."]}